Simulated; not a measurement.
{"formula": "CrVSe4", "space_group": "P-6m2", "property": "effective masses", "method": {"name": "r²SCAN+rVV10 without spin–orbit coupling or phonons, as the bare bands' conductivity masses, averaged over each edge's carriers at 300 K", "program": "The DFT code and BoltzTraP2 26.3.1", "known_error": "We have no test on magnets, whose masses depend strongly on the functional."}, "notes": ["A carrier's mass is the harmonic mean over directions.", "The distance to the next band is the least at one k-point, among the states within 0.1 eV of the edge.", "The masses are averaged over magnetic domains.", "A density-of-states mass is that of one band with both spins which would hold as many carriers.", "The moments are held in their order, which a real crystal may have lost at 300 K. Another order, even of nearly the same energy, can halve or double a heavy mass.", "The magnetic cell is 4 times as large as the crystal's primitive cell. That folds the bands, so the next band can be the same one, brought from another wavevector.", "The remaining notes are on the crystal's structure and ground state.", "r²SCAN+rVV10 can choose the wrong magnetic order, or give one to a crystal that really has none."], "caution": "Some of these results are doubtful; see the notes after them.", "structure": {"cell": {"a": 3.318, "c": 12.857}, "sites": [["Cr", "1a", 0, 0, 0], ["V", "1d", "1/3", "2/3", 0.5], ["Se", "2g", 0, 0, 0.3766], ["Se", "2h", "1/3", "2/3", 0.1217]], "relaxed_in": "r²SCAN+rVV10", "starting_structure": "a calculated one from the Open Quantum Materials Database"}, "values": {"electron_mass_mₑ": 1.6, "electron_masses_by_direction_mₑ": {"in the ab plane": 1.1, "along c": 9.1}, "electron_density_of_states_mass_mₑ": 3.4, "effective_density_of_conduction_states_at_300_K_per_cm3": 1.5e+20, "distance_to_the_next_conduction_band_of_its_spin_eV": 0.0, "distance_to_the_conduction_bottom_of_the_other_spin_eV": 0.01, "hole_mass_mₑ": 1.6, "hole_masses_by_direction_mₑ": {"in the ab plane": 1.8, "along c": 1.4}, "hole_density_of_states_mass_mₑ": 1.1, "effective_density_of_valence_states_at_300_K_per_cm3": 2.8e+19, "distance_to_the_next_valence_band_of_its_spin_eV": 0.22, "distance_to_the_valence_top_of_the_other_spin_eV": 0.2}, "ground_state": {"method": "r²SCAN+rVV10", "program": "dft", "energy_above_hull_meV_per_atom": 87, "magnetic_order": "ferrimagnetic", "kind_of_order_is_decided_in_this_method": false}, "notes_on_the_results": {"notes": ["The gap of these bands, 0.12 eV, is well under HSE06's, 0.22, but HSE06 can overstate the gaps of such compounds, so either may be the nearer.", "The real crystal may be a metal, without these band edges.", "A check of the slopes at some points suggests that the interpolation makes the electrons about 9% too light.", "The remaining notes are on the crystal's structure and ground state.", "The magnetic order is undecided, since the states that were compared may fill their orbitals differently.", "In its magnetic order, a distortion strains the crystal by up to 0.3% and shifts atoms by up to 0.01 Å, which is averaged out in the structure that is given.", "Calculated moments can open a gap as narrow as this crystal's in one that is really a metal, as r²SCAN's do in TaSe₂, though a real gap may also be wider."]}, "run_times": {"this_property": ["r²SCAN+rVV10 single point with band energies, 7 runs (24 atoms, 80 k-points, spin-polarised): from 42 s (bands at 1 k-point) to 7.2 min (bands at 320 k-points) on 16 vCPUs (AMD EPYC), summing to 27 min.", "BoltzTraP2, band interpolation and Boltzmann transport (24 atoms, 16 bands, 672 irreducible k-points): 25 s on 4 vCPUs (AMD EPYC).", "Together these used 7.2 vCPU-hours."]}}